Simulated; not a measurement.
{"formula": "AgIn5Se8", "space_group": "P-42m", "property": "band gap", "method": {"name": "HSE06, without phonons or spin–orbit coupling, but for the values that name the coupling", "program": "dft", "known_error": "In our tests on 80 compounds of Cu or Ag, HSE06 missed the measured gap by 0.35 eV on average, and was usually too narrow."}, "notes": ["The remaining notes are on the crystal's structure and ground state.", "A real form can lie above another if it is made at high pressure or temperature. DFT can also misrank two forms, as r²SCAN puts rutile above anatase, and hcp Co above bcc."], "values": {"band_gap_eV": 1.18, "gap_type": "indirect", "valence_top_at": "A", "conduction_bottom_at": "Γ", "least_direct_gap_eV": 1.25, "least_direct_gap_at": "Γ", "band_gap_with_spin_orbit_eV": 1.18}, "measured": ["Measured: band gap 1.1 eV (polycrystal, UV-vis absorption edge)."], "structure": {"cell": {"a": 5.799, "c": 11.761}, "sites": [["Ag", "1a", 0, 0, 0], ["In", "1b", 0.5, 0.5, 0.5], ["In", "4m", 0, 0.5, 0.2453], ["Se", "4n", 0.225, 0.225, 0.3883], ["Se", "4n", 0.2754, 0.2754, 0.8836]], "relaxed_in": "r²SCAN+rVV10", "starting_structure": "a measured one from the Crystallography Open Database"}, "ground_state": {"method": "r²SCAN+rVV10", "program": "dft", "energy_above_hull_meV_per_atom": 6, "band_gap_eV": 0.64, "magnetic_order": "none"}, "notes_on_the_results": {"notes": ["Spin–orbit coupling doesn't change the gap in r²SCAN on this structure, and so is taken not to change HSE06's.", "The remaining notes are on the crystal's structure and ground state.", "The crystal lies 6 meV per atom above another structure of this formula, one built by analogy with a form of AgIn₅S₈, in space group F-43m."]}, "run_times": {"this_property": ["HSE06 single point with band energies (14 atoms, 75 k-points, bands at 2 k-points): 54 s on 16 vCPUs (AMD EPYC).", "r²SCAN single point, 2 runs (14 atoms): 17 s (32 k-points) and 29 s (100 k-points) on 4 vCPUs (AMD EPYC).", "r²SCAN single point with band energies (14 atoms, 64 k-points, bands at 59 k-points): 21 s on 16 vCPUs (AMD EPYC).", "r²SCAN single point with band energies (14 atoms, 64 k-points, bands at 14 k-points): 31 s on 4 vCPUs (AMD EPYC).", "r²SCAN+SOC single point with band energies (14 atoms, 75 k-points, with a search for the band edges over many further k-points): 1.7 min on 16 vCPUs (AMD EPYC).", "Together these used 52 vCPU-minutes.", "Of these, the runs added for a study of the band edges with spin–orbit coupling (methods run: r²SCAN, r²SCAN+SOC) used 38 vCPU-minutes.", "A calculation may also rest on runs that weren't added for it."]}}